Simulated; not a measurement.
{"formula": "KCd2AlF8", "space_group": "P2/m", "property": "refractive index and optical absorption", "method": {"name": "r²SCAN by independent particles, moved to HSE06's gap, without excitons, local fields, phonons or spin–orbit coupling", "program": "dft", "known_error": "In our tests on 54 crystals with direct gaps over 1.2 eV, it missed the refractive index measured below the gap by 3% on average, while Abbe numbers were about a quarter too high, and absorption near the edge was often only half the measured."}, "notes": ["The onsets rest on HSE06's gap, which is too narrow in such halides, and leave out excitons, which lower a real edge and so take back part of that error. In our tests on five, that gap lay from 1.5 eV under the measured edge of absorption to 0.3 above it.", "The remaining notes are on the crystal's structure and ground state.", "The gap of a halide in r²SCAN is typically 25 to 35% too narrow, by our tests."], "values": {"refractive_index_at_long_wavelengths": 1.46, "electronic_permittivity": 2.13, "refractive_index_at_589_nm": 1.47, "refractive_index_at_589_nm_by_polarisation": {"at 26° from c": 1.46, "at 27° from a": 1.46, "along b": 1.48}, "birefringence_at_long_wavelengths": 0.028, "birefringence_at_589_nm": 0.029, "abbe_number": 81, "onset_of_direct_absorption_at_1_per_μm_eV": 6.6, "onset_above_band_gap_eV": 0.9, "onset_of_direct_absorption_at_10_per_μm_eV": 7.41, "direct_absorption_at_589_nm_per_μm": 0, "efficiency_of_an_ideal_solar_cell_0.5_μm_thick_by_direct_absorption_percent": 0.0}, "structure": {"cell": {"a": 4.921, "b": 7.038, "c": 4.896, "beta": 91.15}, "sites": [["K", "1a", 0, 0, 0], ["Cd", "2l", 0.5, 0.259, 0.5], ["Al", "1b", 0, 0.5, 0], ["F", "2m", 0.2675, 0, 0.5921], ["F", "2n", 0.248, 0.5, 0.712], ["F", "4o", 0.2017, 0.3187, 0.1642]], "relaxed_in": "r²SCAN", "starting_structure": "a calculated one from the Alexandria database"}, "ground_state": {"method": "r²SCAN", "program": "dft", "energy_above_hull_meV_per_atom": 84, "magnetic_order": "none"}, "notes_on_the_results": {"notes": ["Every transition is moved up by 1.44 eV, which makes the least direct gap 5.71 eV, as in HSE06. That is also its band gap, to within 0.02 eV.", "The transition across r²SCAN's least direct gap, at Γ, is weak: its Kane energy 2|p|²/m is 0.22 eV, as a mean over polarisations. The first transition at that point whose mean Kane energy is 1 eV or more lies 1.47 eV higher.", "Direct absorption that is under 1 per μm, but can still matter in a thick piece, begins at the least direct gap of 5.71 eV.", "Some polarisation reaches 1 per μm at 5.81 eV, and at 7.14 eV all of them do, a spread of 1.33 eV. The first polarisation lies at 10° from a and the last along b, 90° apart.", "Up to 13 eV, the mean ε₂, smoothed by 0.1 eV, has peaks of 0.88 at 8.6 eV and 0.84 at 10.7 eV."]}, "run_times": {"this_property": ["HSE06 single point (12 atoms, 32 k-points): 15 s on 16 vCPUs (Intel Xeon).", "r²SCAN single point with independent-particle optics (12 atoms, 96 k-points, 48-point k-mesh for the optics, 91 bands, k·p interpolation between the k-points): 50 s on 4 vCPUs (Intel Xeon).", "r²SCAN single point with independent-particle optics (12 atoms, 96 k-points, 1 k-point for the optics, 22 empty bands): 22 s on 4 vCPUs (Intel Xeon).", "Together these used 8.8 vCPU-minutes."]}}